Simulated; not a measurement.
{"reaction": "[Ga(NH2)3]2 → 2 Ga(NH2)3", "what": "Splitting the dimer of triamidogallium, in the gas", "ligands": {"NH2": "amido"}, "about": "Each species is calculated as one uncharged molecule in vacuum, in its lowest form found, whatever its form in a real solid, liquid or vapour. Molecules are chosen to fill series, and some have never been made.", "series": ["Splitting the dimer of M(NH2)3, in the gas", "Splitting the dimer of GaZ3, in the gas"], "method": {"program": "The DFT code, in Gaussian basis sets, with all electrons and scalar relativity (X2C).", "structures": "Shapes, conformers and spins were searched with the learned potential OrbMol-v2. The lowest few of each spin were then relaxed in PBE0-D3(BJ), which also gave the harmonic vibrations. That used x2c-TZVPPall on C and H, and the energies' basis on other atoms.", "energies": "Single points on those structures, each with a search for lower electronic states, in x2c-TZVPPall (quadruple zeta from K on) with added diffuse functions, and with no counterpoise correction. Open shells are unrestricted, and so is a singlet where that lowers it. Each species has the spin that is lowest in ωB97M-V, which is the main method. ωB97M(2) is a double hybrid.", "CCSD(T)": "On restricted Hartree–Fock orbitals, in x2c-TZVPPall, plus MP2's change on going to x2c-QZVPPall with added diffuse functions. Hf to Hg instead have cc-pwCVTZ-PP and cc-pwCVQZ-PP, with core potentials. The valence is correlated, with any shells just under it, and the rest is frozen. It isn't extrapolated to a complete basis.", "thermal_terms": "An ideal gas at 1 bar, of rigid rotors with PBE0-D3(BJ)'s unscaled harmonic vibrations. The entropy of modes under about 100 cm⁻¹ is damped by Grimme's formula. Only one conformer counts, so entropies and free energies of floppy molecules are rough. All the methods share these terms, and the spin–orbit shift.", "charges_and_bond_orders": "Intrinsic charges and spin populations come from the DFT code's own form of intrinsic atomic orbitals, and bond orders are Wiberg–Mayer indices in similar orbitals.", "spin_orbit_coupling": "Only degenerate radicals' first-order lowering is counted, from their PBE0 orbitals, or for a free atom from the DFT code's built-in PBE atom."}, "check_against_measurements": "This reaction counts as unchecked, as the check had too few cases like it. On 20 measured enthalpies of splitting dimers (halides of Li, Na, K, Al, Ga, In, Sn and Fe, and Al2Me6), ωB97M-V is off by a mean of 5 kJ/mol (3.1%), and passes the marks that were set beforehand.", "check_of_the_search": "Of 139 random reactions that were searched again, with 2.5 times the effort and other random starts, 0 of 263 species and 2 of 32 saddles came out over 4 kJ/mol lower. The largest fall in a barrier was 41 kJ/mol (13%). The reaction enthalpies moved by a mean of 0.1 kJ/mol (0.04%). That leaves out 1 whose repeat hadn't ended.", "products_less_reactants": {"enthalpy_at_298_K_kJ_per_mol": {"ωB97M-V": 156.4, "PBE0-D3(BJ)": 159.7, "r²SCAN-D4": 163.3, "ωB97M(2)": 160.6, "CCSD(T)": 164.2}, "agreement": "The 5 values agree on its sign. They span 8 kJ/mol, or 5% of ωB97M-V's.", "its_parts_kJ_per_mol": {"ωB97M-V electronic energy": 165.8, "spin–orbit shift": 0.0, "PBE0-D3(BJ) zero-point energy": -12.8, "heating to 298 K": 3.3}, "PBE0-D3(BJ)_entropy_at_298_K_J_per_mol_K": 168, "ωB97M-V_Gibbs_energy_at_1_bar_kJ_per_mol": {"298 K": 106, "500 K": 69, "700 K": 31}, "D3(BJ)_dispersion's_part_of_PBE0's_value_kJ_per_mol": 17.5}, "ceilings_on_the_rate": {"method": "A rough ceiling, as no path was searched: the equilibrium constant, times the rate at which the two products would rejoin if every collision of hard spheres 5 Å across did so, and at most kT/h. A barrier to rejoining, a change of spin or the need to line up makes the real rate lower, perhaps by powers of ten. It's the forward rate alone, in the high-pressure limit, so a small molecule at a reactor's pressure can be far slower, and a surface far faster. The rates aren't checked against measurements, and an error of 10 kJ/mol changes one 8-fold at 300 °C. The methods share their entropies, whose error can be tenfold too, and isn't in the spread.", "200 °C": {"log10_of_the_rate_per_s": {"ωB97M-V": 1.2, "PBE0-D3(BJ)": 0.9, "r²SCAN-D4": 0.5, "ωB97M(2)": 0.8, "CCSD(T)": 0.4}, "spread_across_methods_in_powers_of_ten": 0.9, "in_ωB97M-V": {"set_by": "the products' parting", "ΔH_kJ_per_mol": 156, "log10_of_the_prefactor_of_exp(−ΔH/RT)_per_s": 18.5}}, "300 °C": {"log10_of_the_rate_per_s": {"ωB97M-V": 4.3, "PBE0-D3(BJ)": 4.0, "r²SCAN-D4": 3.7, "ωB97M(2)": 4.0, "CCSD(T)": 3.6}, "spread_across_methods_in_powers_of_ten": 0.7, "in_ωB97M-V": {"set_by": "the products' parting", "ΔH_kJ_per_mol": 155, "log10_of_the_prefactor_of_exp(−ΔH/RT)_per_s": 18.5}}, "400 °C": {"log10_of_the_rate_per_s": {"ωB97M-V": 6.5, "PBE0-D3(BJ)": 6.3, "r²SCAN-D4": 6.0, "ωB97M(2)": 6.2, "CCSD(T)": 5.9}, "spread_across_methods_in_powers_of_ten": 0.6, "in_ωB97M-V": {"set_by": "the products' parting", "ΔH_kJ_per_mol": 154, "log10_of_the_prefactor_of_exp(−ΔH/RT)_per_s": 18.5}}}, "species": [{"species": "[Ga(NH2)3]2", "name": "triamidogallium dimer", "formula": "H12Ga2N6", "spin": "singlet", "starts_relaxed": {"by the learned potential": 72, "by DFT, until clearly higher": 5}, "in_PBE0-D3(BJ)": {"bonds_to_the_centre": [{"ligand": "NH2", "count": 4, "distances_Å": {"Ga–N": 1.849}, "bond_order": 0.88, "relaxed_force_constant_N_per_m": 281, "ligand's_intrinsic_charge_e": -0.39}, {"ligand": "NH2", "count": 2, "binds": "bridging", "distances_Å": {"Ga–N": [1.999, 2.004]}, "sum_of_those_bonds'_orders": 1.06, "ligand's_intrinsic_charge_e": -0.26}], "angles_degrees": {"N–Ga–N": [86, 107, 108, 117, 124]}, "distance_between_the_centres_Å": 2.918, "bond_order_between_the_centres": 0.05, "centre's_charge_e": {"intrinsic": 1.03, "Bader": 1.73}, "dipole_moment_D": 0.01, "highest_filled_level_eV": -6.62, "orbital_gap_eV": 5.92, "zero_point_energy_kJ_per_mol": 412.0, "entropy_at_298_K_J_per_mol_K": 502, "strongest_harmonic_infrared_bands_[cm⁻¹,km/mol]": [[446, 151], [481, 260], [516, 245], [676, 188], [842, 363]], "atoms_Å": "Ga 0.000 0.000 0.000; N 1.579 -0.174 0.946; H 2.111 0.667 1.118; H 1.529 -0.694 1.810; N -1.213 -1.383 -0.236; H -0.824 -2.314 -0.188; H -2.018 -1.366 0.374; N 0.474 0.733 -1.804; H 0.119 0.153 -2.554; H 1.470 0.838 -1.952; Ga -0.558 2.423 -1.527; N -2.136 2.598 -2.473; H -2.671 1.758 -2.642; H -2.086 3.115 -3.339; N 0.655 3.806 -1.291; H 0.268 4.737 -1.346; H 1.464 3.784 -1.896; N -1.032 1.690 0.277; H -0.678 2.270 1.027; H -2.028 1.584 0.424"}}, {"species": "Ga(NH2)3", "name": "triamidogallium", "formula": "H6GaN3", "spin": "singlet", "starts_relaxed": {"by the learned potential": 32, "by DFT, until clearly higher": 1}, "in_PBE0-D3(BJ)": {"bonds_to_the_centre": [{"ligand": "NH2", "count": 3, "distances_Å": {"Ga–N": 1.814}, "bond_order": 0.95, "relaxed_force_constant_N_per_m": 307, "ligand's_intrinsic_charge_e": -0.35}], "angles_degrees": {"N–Ga–N": [120]}, "centre's_charge_e": {"intrinsic": 1.06, "Bader": 1.69}, "dipole_moment_D": 0.63, "highest_filled_level_eV": -6.88, "orbital_gap_eV": 6.26, "zero_point_energy_kJ_per_mol": 199.6, "entropy_at_298_K_J_per_mol_K": 335, "strongest_harmonic_infrared_bands_[cm⁻¹,km/mol]": [[278, 54], [316, 419], [712, 163], [813, 134], [1564, 73]], "atoms_Å": "Ga 0.000 0.000 0.000; N -1.394 -1.039 -0.518; H -2.189 -0.626 -0.978; H -1.687 -1.819 0.045; N 1.234 -0.646 1.162; H 1.009 -1.418 1.767; H 1.874 -0.019 1.620; N 0.212 1.655 -0.716; H -0.265 1.894 -1.569; H 1.115 2.101 -0.690"}}], "notes_on_the_results": {"remarks": ["The dimer is bridged by 2 NH2."]}, "run_times": ["search over shapes, conformers and spins, with the learned potential OrbMol-v2, 2 runs (10 to 20 atoms): 71 to 391 s each on 4 vCPUs (AMD EPYC).", "PBE0-D3(BJ) relaxations and vibrations, in the DFT code (20 atoms): 1,268 s on 8 vCPUs (AMD EPYC).", "single points in four functionals, with PBE0's charges and bond orders, in the DFT code (20 atoms): 156 s on 8 vCPUs (AMD EPYC).", "PBE0-D3(BJ) relaxations and vibrations, in the DFT code (10 atoms): 107 s on 4 vCPUs (AMD EPYC).", "single points in four functionals, with PBE0's charges and bond orders, in the DFT code (10 atoms): 71 s on 4 vCPUs (AMD EPYC).", "CCSD(T) in a triple-zeta basis, and MP2 in a quadruple-zeta one, in the DFT code (20 atoms): 309 s on 32 vCPUs (AMD EPYC).", "CCSD(T) in a triple-zeta basis, and MP2 in a quadruple-zeta one, in the DFT code (10 atoms): 45 s on 8 vCPUs (Intel Xeon)."]}